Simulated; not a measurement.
{"material": "Sc₃RuC₄ on 4H-SiC(000-1)", "family": "contacts to silicon carbide", "design": {"semiconductor": "4H-SiC", "face": "(000-1)", "contact": "Sc3RuC4"}, "name": "Sc₃RuC₄ on 4H-SiC(000-1)", "semiconductor": "4H-SiC", "semiconductor_face": "(000-1)", "contact": "Sc3RuC4", "contact_structure": "relaxed from COD 4302610", "contact_space_group": "Immm", "spin": "none, so any magnetic order is left out", "terminating_element": null, "segregated_element": null, "method": "Periodic cells of alternating semiconductor and contact, each with two interfaces and its own orientation of the contact, which takes the strain. The learned potential PET-MAD chose each cell's endings and arrangement. Our DFT code then relaxed all but the semiconductor's middle in r²SCAN (PAW, 480 eV). A barrier joins r²SCAN's Fermi level to the bulk's HSE06 band edges through the electrostatic potential in that middle, with spin–orbit coupling in the valence edge. It is the named face's, and the interface energy is the mean of that face's and the opposite one's. The interface energy is against the bulk semiconductor and the strained contact, whose strain energy is the learned potential's, at the chemical potentials given, which are in the middle of any range that is left free, and against the pure element for any added atoms. That with no reservoir has each cell at the potentials that favour it least, of those that the two crystals allow. A relaxation has settled once its forces are under 0.12 eV/Å and the next step promises under 0.03 eV, or once they are under 0.35 eV/Å and two steps have gained under 0.03 eV.", "check_against_measurements": {"summary": "This method failed its comparison with measurements on such contacts. Against 8 published barriers of cleanly laid or reacted contacts on bare 6H-SiC, it was 0.39 eV off (root mean square), and 0.18 eV too high on average. Seven more, on oxygen-covered 3C-SiC, were 0.71 eV too low. Over all 15, the difference between two contacts was 0.51 eV off, which is worse than the 0.41 eV of predicting none, and had the right sign in only 12 of 23 pairs that differ by 0.2 eV or more. Most compounds, and interface energies, are unchecked. The calculated gaps are 0.11 to 0.14 eV under the measured ones in Hara's thesis (Kyoto University). So these values are this method's, and aren't known to be a real contact's.", "properties": {}}, "notes": ["on this polar face the barrier is rough, as the potential's slope in the semiconductor's middle is followed in a straight line to the face", "every interface is clean and at 0 K; the search lets the outer 3 to 4 Å of each crystal mix, which for a reactive metal can take up most or all of the contact, as that may be only 11 Å thick", "the search is short and can miss the lowest arrangement, and the barriers have no image lowering or band bending", "the k-mesh is shifted to leave out the zone's centre, so states at a band's very edge aren't sampled; a negative barrier means that the Fermi level lies in the band, and its size is rough", "VASP supplied the band edges' small steps from the k-mesh to the true extrema, and the spin–orbit shift", "the search could add or remove outer atoms, so the element that meets the contact needn't be the one that usually ends this face"], "electron_barrier_eV": 1.21, "hole_barrier_eV": 1.93, "hse06_band_gap_eV": 3.14, "interface_energy_J_per_m2": 1.65, "interface_energy_with_no_reservoir_J_per_m2": 2.54, "values_are": "means over the cells", "cells_without_a_result": 0, "barrier_standard_error_eV": 0.26, "barrier_standard_error_is": "from these cells' scatter", "chemical_potentials_against_the_elements_eV": {"Si": -0.36, "C": -0.36, "Sc": -0.64, "Ru": -1.92}, "cells": [{"contact_face": "(001)", "contact_strains_percent": [3.5, -4.2], "area_angstrom2": 73.7, "formula": "C126Ru10Sc39Si82", "electron_barrier_eV": 0.95, "hole_barrier_eV": 2.19, "interface_energy_J_per_m2": 1.55, "rough_electron_barrier_at_the_opposite_face_eV": 1.29, "k_mesh": [4, 4, 1], "largest_force_eV_per_angstrom": 0.106, "relaxation_settled": true, "thickest_mixed_layer_angstrom": 0.0, "contact_atoms": 94, "contact_atoms_over_3.6_angstrom_from_the_semiconductors": 66, "structure_from_the_learned_potential": {"lattice_angstrom": [[6.152, 5.327, 0.0], [-4.614, 7.991, 0.0], [2.517, -3.583, 38.276]], "species": ["C", "C", "C", "C", "C", "C", "C", "C", "C", "C", "Sc", "Sc", "Sc", "Sc", "Sc", "Sc", "Sc", "Sc", "Sc", "Sc", "C", "C", "C", "Si", "C", "C", "Si", "Si", "Si", "Si", "Si", "Si", "Si", "Si", "Si", "C", "C", "C", "C", "C", "C", "C", "C", "C", "Si", "Si", "Si", "Si", "Si", "Si", "Si", "Si", "Si", "C", "C", "C", "C", "C", "C", "C", "C", "C", "Si", "Si", "Si", "Si", "Si", "Si", "Si", "Si", "Si", "C", "C", "C", "C", "C", "C", "C", "C", "C", "Si", "Si", "Si", "Si", "Si", "Si", "Si", "Si", "Si", "C", "C", "C", "C", "C", "C", "C", "C", "C", "Si", "Si", "Si", "Si", "Si", "Si", "Si", "Si", "Si", "C", "C", "C", "C", "C", "C", "C", "C", "C", "Si", "Si", "Si", "Si", "Si", "Si", "Si", "Si", "Si", "C", "C", "C", "C", "C", "C", "C", "C", "C", "Si", "Si", "Si", "Si", "Si", "Si", "Si", "Si", "Si", "C", "C", "C", "C", "C", "C", "C", "C", "C", "Si", "Si", "Si", "Si", "Si", "Si", "Si", "Si", "Si", "C", "C", "C", "C", "C", "C", "C", "C", "C", "Si", "Si", "Si", "Si", "Si", "Si", "Si", "Si", "Si", "C", "C", "C", "C", "C", "C", "C", "C", "C", "Sc", "Sc", "Sc", "Sc", "Sc", "Sc", "Sc", "Sc", "Sc", "C", "C", "C", "C", "C", "C", "C", "C", "C", "C", "Ru", "Ru", "Ru", "Ru", "Ru", "Sc", "Sc", "Sc", "Sc", "Sc", "C", "C", "C", "C", "C", "C", "C", "C", "C", "C", "Sc", "Sc", "Sc", "Sc", "Sc", "Sc", "Sc", "Sc", "Sc", "Sc", "C", "C", "C", "C", "C", "C", "C", "C", "C", "C", "Ru", "Ru", "Ru", "Ru", "Ru", "Sc", "Sc", "Sc", "Sc", "Sc"], "cartesian_positions_angstrom": [[0.14, 5.326, -15.406], [3.052, 8.725, -15.15], [2.885, 10.119, -15.119], [0.824, 1.138, -15.127], [-0.302, 8.252, -15.079], [-3.614, 7.724, -15.084], [-0.401, 9.659, -15.052], [3.883, 4.552, -15.03], [3.49, 5.901, -15.066], [0.358, 4.038, -15.062], [-1.148, 2.295, -14.599], [2.335, 2.898, -14.445], [1.562, 7.041, -14.419], [1.11, 11.385, -14.276], [-1.797, 6.424, -14.318], [-3.611, 8.572, -12.846], [3.041, 9.228, -12.836], [-0.531, 9.036, -12.801], [3.94, 5.619, -12.722], [0.311, 3.878, -12.513], [-1.379, 2.454, -12.434], [2.007, 2.521, -12.345], [1.388, 7.797, -12.298], [0.049, 6.491, -12.308], [-2.669, 6.067, -12.2], [-1.775, 7.273, -12.157], [-1.503, 2.609, -10.558], [1.699, 2.597, -10.493], [0.029, 10.71, -10.483], [1.534, 7.978, -10.452], [-3.025, 5.45, -10.397], [6.057, 5.285, -10.404], [-1.588, 7.902, -10.323], [2.988, 5.305, -10.292], [0.017, 5.418, -10.208], [3.104, 8.916, -9.942], [0.066, 3.542, -9.927], [-0.034, 8.88, -9.862], [-3.113, 8.842, -9.801], [4.571, 6.226, -9.768], [1.544, 11.532, -9.743], [3.114, 3.524, -9.716], [1.544, 6.276, -9.632], [-1.538, 6.21, -9.595], [3.088, 8.889, -7.948], [0.022, 3.543, -7.933], [-0.013, 8.886, -7.907], [-3.092, 8.868, -7.884], [4.601, 6.221, -7.879], [1.53, 11.542, -7.865], [3.084, 3.544, -7.855], [1.542, 6.242, -7.794], [-1.542, 6.218, -7.766], [1.542, 9.755, -7.292], [-0.0, 1.783, -7.283], [-1.525, 4.414, -7.273], [-1.545, 9.754, -7.26], [1.536, 4.438, -7.256], [3.09, 7.134, -7.252], [4.612, 4.447, -7.246], [-3.095, 7.107, -7.225], [-0.004, 7.128, -7.214], [4.612, 4.444, -5.35], [0.002, 1.781, -5.365], [1.534, 4.435, -5.353], [1.541, 9.763, -5.368], [-3.086, 7.108, -5.338], [-1.539, 9.763, -5.356], [3.085, 7.117, -5.352], [-1.534, 4.427, -5.358], [0.002, 7.117, -5.332], [1.532, 11.538, -4.725], [-3.079, 8.883, -4.723], [3.074, 3.55, -4.727], [3.076, 8.885, -4.724], [-1.539, 6.212, -4.728], [0.003, 8.889, -4.719], [4.618, 6.221, -4.727], [-0.0, 3.549, -4.724], [1.544, 6.217, -4.727], [1.538, 11.543, -2.832], [-3.076, 8.879, -2.832], [3.076, 3.552, -2.832], [3.076, 8.879, -2.832], [-1.538, 6.215, -2.832], [0.0, 8.879, -2.832], [4.614, 6.215, -2.832], [0.0, 3.552, -2.832], [1.538, 6.215, -2.832], [-3.076, 5.327, -2.209], [-1.538, 7.991, -2.209], [0.0, 10.655, -2.209], [-1.538, 2.664, -2.209], [0.0, 5.327, -2.209], [1.538, 7.991, -2.209], [0.0, 0.0, -2.209], [1.538, 2.664, -2.209], [3.076, 5.327, -2.209], [-3.076, 5.327, -0.315], [-1.538, 7.991, -0.315], [0.0, 10.655, -0.315], [-1.538, 2.664, -0.315], [0.0, 5.327, -0.315], [1.538, 7.991, -0.315], [0.0, 0.0, -0.315], [1.538, 2.664, -0.315], [3.076, 5.327, -0.315], [1.538, 11.543, 0.315], [-3.076, 8.879, 0.315], [3.076, 3.552, 0.315], [3.076, 8.879, 0.315], [-1.538, 6.215, 0.315], [0.0, 8.879, 0.315], [4.614, 6.215, 0.315], [0.0, 3.552, 0.315], [1.538, 6.215, 0.315], [1.538, 11.543, 2.203], [-3.076, 8.879, 2.203], [3.076, 3.552, 2.203], [3.076, 8.879, 2.203], [-1.538, 6.215, 2.203], [0.0, 8.879, 2.203], [4.614, 6.215, 2.203], [0.0, 3.552, 2.203], [1.538, 6.215, 2.203], [4.614, 4.44, 2.826], [0.0, 1.776, 2.826], [1.538, 4.44, 2.826], [1.538, 9.767, 2.826], [-3.076, 7.103, 2.826], [-1.538, 9.767, 2.826], [3.076, 7.103, 2.826], [-1.538, 4.44, 2.826], [0.0, 7.103, 2.826], [4.61, 4.438, 4.719], [-0.001, 1.775, 4.718], [1.537, 4.436, 4.718], [1.539, 9.768, 4.715], [-3.075, 7.105, 4.721], [-1.541, 9.769, 4.717], [3.075, 7.1, 4.715], [-1.533, 4.438, 4.718], [0.002, 7.103, 4.716], [1.535, 11.544, 5.355], [-3.077, 8.883, 5.363], [3.071, 3.55, 5.363], [3.079, 8.877, 5.346], [-1.534, 6.215, 5.356], [-0.002, 8.881, 5.349], [4.612, 6.214, 5.358], [0.004, 3.547, 5.362], [1.538, 6.211, 5.354], [3.082, 8.875, 7.214], [-0.007, 8.885, 7.217], [4.61, 6.216, 7.234], [1.532, 11.541, 7.231], [1.536, 6.202, 7.231], [-1.532, 6.208, 7.233], [-3.079, 8.894, 7.241], [0.013, 3.542, 7.242], [3.068, 3.546, 7.246], [1.533, 7.987, 7.825], [-3.078, 5.325, 7.839], [-1.533, 2.661, 7.865], [-1.544, 7.99, 7.855], [0.0, 0.002, 7.863], [-0.006, 10.656, 7.869], [3.079, 5.325, 7.871], [0.004, 5.313, 7.876], [1.541, 2.664, 7.924], [1.537, 8.049, 9.681], [3.08, 10.595, 9.702], [-0.014, 0.038, 9.729], [-1.547, 8.056, 9.72], [-1.496, 2.703, 9.747], [3.049, 5.299, 9.75], [-0.01, 10.62, 9.758], [0.01, 5.248, 9.762], [1.56, 2.678, 9.862], [3.074, 8.888, 10.371], [1.533, 11.508, 10.39], [-1.529, 6.174, 10.384], [1.542, 6.206, 10.404], [0.002, 8.895, 10.409], [4.608, 6.224, 10.436], [3.095, 3.561, 10.495], [0.005, 3.532, 10.505], [-3.084, 8.894, 10.486], [0.015, 7.119, 11.738], [-3.076, 6.995, 11.744], [3.058, 7.24, 11.82], [4.65, 4.34, 11.952], [-0.127, 1.804, 12.298], [1.78, 4.658, 12.773], [-1.356, 4.653, 12.818], [1.547, 9.671, 12.793], [-1.704, 9.402, 12.877], [1.25, 2.489, 13.788], [-0.166, 10.829, 13.731], [-3.142, 6.054, 13.711], [3.417, 8.378, 13.728], [0.15, 7.901, 13.729], [0.297, 3.537, 13.814], [0.298, 6.403, 13.746], [-3.326, 7.548, 13.762], [3.814, 6.993, 13.813], [3.796, 4.083, 13.876], [0.348, 5.054, 15.346], [0.048, 9.353, 15.299], [3.781, 5.569, 15.355], [3.19, 9.889, 15.284], [-3.449, 8.853, 15.328], [1.886, 7.395, 15.239], [1.243, 11.851, 15.268], [-0.952, 2.61, 15.419], [-1.509, 6.987, 15.215], [2.489, 3.19, 15.527], [0.25, 6.516, 16.916], [-0.287, 10.766, 16.934], [3.608, 7.036, 16.953], [-3.126, 6.0, 16.897], [0.867, 2.248, 16.982], [0.637, 3.649, 16.976], [0.105, 7.906, 16.908], [4.086, 4.172, 16.973], [3.432, 8.44, 16.926], [-3.31, 7.391, 16.911], [2.147, 5.354, 17.697], [1.567, 9.608, 17.682], [5.536, 5.873, 17.686], [-1.247, 4.828, 17.692], [-1.818, 9.053, 17.682], [0.193, 7.214, 19.182], [-0.462, 11.462, 19.161], [3.548, 7.747, 19.179], [-3.232, 6.679, 19.184], [0.762, 2.949, 19.192], [2.062, 6.042, 19.959], [1.466, 10.308, 19.925], [-0.731, 1.249, 19.935], [-1.304, 5.52, 19.946], [-1.934, 9.772, 19.92], [1.679, 8.908, 19.936], [5.613, 5.167, 19.926], [-1.134, 4.122, 19.966], [-1.726, 8.376, 19.943], [2.253, 4.638, 19.954], [1.968, 7.508, 21.588], [1.085, 11.702, 21.523], [-0.966, 2.685, 21.576], [-1.435, 6.958, 21.522], [2.482, 3.212, 21.55], [3.238, 9.915, 21.556], [-3.6, 8.76, 21.467], [0.49, 5.076, 21.584], [-0.065, 9.312, 21.501], [3.829, 5.631, 21.556]]}, "structure_relaxed_in_r2scan": {"lattice_angstrom": [[6.152, 5.327, 0.0], [-4.614, 7.991, 0.0], [2.575, -3.594, 38.324]], "species": ["C", "C", "C", "C", "C", "C", "C", "C", "C", "C", "Sc", "Sc", "Sc", "Sc", "Sc", "Sc", "Sc", "Sc", "Sc", "Sc", "C", "C", "C", "Si", "C", "C", "Si", "Si", "Si", "Si", "Si", "Si", "Si", "Si", "Si", "C", "C", "C", "C", "C", "C", "C", "C", "C", "Si", "Si", "Si", "Si", "Si", "Si", "Si", "Si", "Si", "C", "C", "C", "C", "C", "C", "C", "C", "C", "Si", "Si", "Si", "Si", "Si", "Si", "Si", "Si", "Si", "C", "C", "C", "C", "C", "C", "C", "C", "C", "Si", "Si", "Si", "Si", "Si", "Si", "Si", "Si", "Si", "C", "C", "C", "C", "C", "C", "C", "C", "C", "Si", "Si", "Si", "Si", "Si", "Si", "Si", "Si", "Si", "C", "C", "C", "C", "C", "C", "C", "C", "C", "Si", "Si", "Si", "Si", "Si", "Si", "Si", "Si", "Si", "C", "C", "C", "C", "C", "C", "C", "C", "C", "Si", "Si", "Si", "Si", "Si", "Si", "Si", "Si", "Si", "C", "C", "C", "C", "C", "C", "C", "C", "C", "Si", "Si", "Si", "Si", "Si", "Si", "Si", "Si", "Si", "C", "C", "C", "C", "C", "C", "C", "C", "C", "Si", "Si", "Si", "Si", "Si", "Si", "Si", "Si", "Si", "C", "C", "C", "C", "C", "C", "C", "C", "C", "Sc", "Sc", "Sc", "Sc", "Sc", "Sc", "Sc", "Sc", "Sc", "C", "C", "C", "C", "C", "C", "C", "C", "C", "C", "Ru", "Ru", "Ru", "Ru", "Ru", "Sc", "Sc", "Sc", "Sc", "Sc", "C", "C", "C", "C", "C", "C", "C", "C", "C", "C", "Sc", "Sc", "Sc", "Sc", "Sc", "Sc", "Sc", "Sc", "Sc", "Sc", "C", "C", "C", "C", "C", "C", "C", "C", "C", "C", "Ru", "Ru", "Ru", "Ru", "Ru", "Sc", "Sc", "Sc", "Sc", "Sc"], "cartesian_positions_angstrom": [[0.124, 5.3, -15.336], [3.053, 8.707, -15.174], [2.843, 10.095, -15.111], [0.795, 1.135, -15.138], [-0.3, 8.241, -15.106], [-3.656, 7.718, -15.087], [-0.43, 9.634, -15.066], [3.828, 4.538, -15.024], [3.488, 5.891, -15.08], [0.338, 3.989, -15.092], [-1.183, 2.272, -14.583], [2.293, 2.859, -14.463], [1.599, 7.047, -14.407], [1.094, 11.358, -14.319], [-1.858, 6.445, -14.306], [-3.619, 8.552, -12.865], [3.025, 9.243, -12.874], [-0.556, 9.058, -12.786], [3.936, 5.582, -12.713], [0.277, 3.86, -12.517], [-1.384, 2.43, -12.42], [1.996, 2.517, -12.342], [1.392, 7.795, -12.298], [0.048, 6.502, -12.338], [-2.631, 6.024, -12.204], [-1.763, 7.277, -12.157], [-1.513, 2.601, -10.555], [1.708, 2.6, -10.496], [0.039, 10.694, -10.506], [1.532, 7.977, -10.45], [-3.025, 5.447, -10.403], [6.062, 5.277, -10.425], [-1.592, 7.909, -10.313], [2.976, 5.296, -10.317], [0.007, 5.421, -10.214], [3.102, 8.909, -9.922], [0.059, 3.546, -9.921], [-0.028, 8.865, -9.834], [-3.111, 8.851, -9.791], [4.574, 6.215, -9.766], [1.55, 11.531, -9.743], [3.115, 3.526, -9.713], [1.539, 6.268, -9.637], [-1.542, 6.212, -9.589], [3.084, 8.886, -7.944], [0.016, 3.542, -7.932], [-0.015, 8.878, -7.906], [-3.088, 8.866, -7.886], [4.603, 6.216, -7.887], [1.533, 11.541, -7.877], [3.092, 3.542, -7.862], [1.542, 6.237, -7.802], [-1.543, 6.22, -7.769], [1.539, 9.756, -7.283], [0.001, 1.778, -7.273], [-1.528, 4.418, -7.264], [-1.545, 9.755, -7.249], [1.536, 4.432, -7.256], [3.088, 7.127, -7.246], [4.619, 4.446, -7.238], [-3.094, 7.106, -7.213], [-0.002, 7.12, -7.203], [4.613, 4.442, -5.351], [0.0, 1.782, -5.363], [1.534, 4.433, -5.359], [1.54, 9.761, -5.37], [-3.085, 7.106, -5.336], [-1.538, 9.763, -5.356], [3.081, 7.114, -5.355], [-1.536, 4.423, -5.36], [0.002, 7.115, -5.333], [1.533, 11.536, -4.72], [-3.079, 8.884, -4.717], [3.074, 3.551, -4.721], [3.075, 8.882, -4.719], [-1.537, 6.208, -4.721], [0.002, 8.886, -4.713], [4.616, 6.22, -4.722], [-0.0, 3.552, -4.718], [1.542, 6.213, -4.72], [1.538, 11.543, -2.832], [-3.076, 8.879, -2.832], [3.076, 3.552, -2.832], [3.076, 8.879, -2.832], [-1.538, 6.215, -2.832], [0.0, 8.879, -2.832], [4.614, 6.215, -2.832], [0.0, 3.552, -2.832], [1.538, 6.215, -2.832], [-3.076, 5.327, -2.209], [-1.538, 7.991, -2.209], [0.0, 10.655, -2.209], [-1.538, 2.664, -2.209], [0.0, 5.327, -2.209], [1.538, 7.991, -2.209], [0.0, 0.0, -2.209], [1.538, 2.664, -2.209], [3.076, 5.327, -2.209], [-3.076, 5.327, -0.315], [-1.538, 7.991, -0.315], [0.0, 10.655, -0.315], [-1.538, 2.664, -0.315], [0.0, 5.327, -0.315], [1.538, 7.991, -0.315], [0.0, 0.0, -0.315], [1.538, 2.664, -0.315], [3.076, 5.327, -0.315], [1.538, 11.543, 0.315], [-3.076, 8.879, 0.315], [3.076, 3.552, 0.315], [3.076, 8.879, 0.315], [-1.538, 6.215, 0.315], [0.0, 8.879, 0.315], [4.614, 6.215, 0.315], [0.0, 3.552, 0.315], [1.538, 6.215, 0.315], [1.538, 11.543, 2.203], [-3.076, 8.879, 2.203], [3.076, 3.552, 2.203], [3.076, 8.879, 2.203], [-1.538, 6.215, 2.203], [0.0, 8.879, 2.203], [4.614, 6.215, 2.203], [0.0, 3.552, 2.203], [1.538, 6.215, 2.203], [4.614, 4.44, 2.826], [0.0, 1.776, 2.826], [1.538, 4.44, 2.826], [1.538, 9.767, 2.826], [-3.076, 7.103, 2.826], [-1.538, 9.767, 2.826], [3.076, 7.103, 2.826], [-1.538, 4.44, 2.826], [0.0, 7.103, 2.826], [4.612, 4.44, 4.721], [0.001, 1.777, 4.72], [1.538, 4.436, 4.719], [1.539, 9.769, 4.717], [-3.076, 7.104, 4.724], [-1.541, 9.772, 4.719], [3.075, 7.101, 4.717], [-1.534, 4.44, 4.719], [0.002, 7.102, 4.719], [1.536, 11.544, 5.352], [-3.076, 8.883, 5.356], [3.074, 3.553, 5.358], [3.079, 8.879, 5.341], [-1.533, 6.216, 5.352], [-0.003, 8.882, 5.342], [4.613, 6.216, 5.35], [0.004, 3.551, 5.357], [1.539, 6.21, 5.349], [3.08, 8.879, 7.222], [-0.009, 8.888, 7.224], [4.613, 6.216, 7.236], [1.532, 11.545, 7.241], [1.535, 6.204, 7.234], [-1.534, 6.21, 7.242], [-3.078, 8.897, 7.246], [0.017, 3.547, 7.25], [3.073, 3.547, 7.254], [1.53, 7.986, 7.811], [-3.078, 5.331, 7.841], [-1.532, 2.663, 7.844], [-1.546, 7.991, 7.847], [0.001, 0.007, 7.857], [-0.002, 10.658, 7.868], [3.08, 5.33, 7.863], [0.005, 5.32, 7.876], [1.546, 2.667, 7.914], [1.532, 8.045, 9.675], [3.08, 10.604, 9.723], [-0.012, 0.041, 9.739], [-1.55, 8.053, 9.725], [-1.501, 2.706, 9.732], [3.056, 5.302, 9.755], [-0.007, 10.629, 9.777], [0.006, 5.258, 9.782], [1.559, 2.684, 9.866], [3.065, 8.88, 10.326], [1.536, 11.532, 10.383], [-1.528, 6.189, 10.386], [1.55, 6.213, 10.41], [0.0, 8.882, 10.369], [4.608, 6.229, 10.425], [3.097, 3.57, 10.477], [-0.006, 3.535, 10.476], [-3.084, 8.886, 10.465], [0.021, 7.152, 11.766], [-3.078, 6.996, 11.779], [3.077, 7.269, 11.802], [4.654, 4.355, 11.997], [-0.155, 1.905, 12.314], [1.818, 4.694, 12.871], [-1.314, 4.679, 12.986], [1.59, 9.683, 12.969], [-1.696, 9.424, 12.967], [1.256, 2.441, 13.809], [-0.115, 10.831, 13.769], [-3.093, 6.037, 13.761], [3.488, 8.295, 13.723], [0.193, 7.895, 13.773], [0.342, 3.54, 13.843], [0.292, 6.41, 13.791], [-3.223, 7.502, 13.834], [3.762, 6.882, 13.822], [3.804, 4.065, 13.902], [0.414, 5.035, 15.422], [0.114, 9.338, 15.379], [3.842, 5.55, 15.408], [3.195, 9.848, 15.355], [-3.488, 8.813, 15.401], [1.911, 7.352, 15.281], [1.278, 11.821, 15.319], [-0.925, 2.618, 15.414], [-1.458, 6.992, 15.288], [2.525, 3.144, 15.526], [0.301, 6.5, 16.992], [-0.264, 10.738, 17.004], [3.648, 7.021, 16.991], [-3.096, 5.976, 16.955], [0.897, 2.233, 17.038], [0.66, 3.624, 17.042], [0.132, 7.887, 16.974], [4.105, 4.141, 17.019], [3.473, 8.415, 16.979], [-3.29, 7.364, 16.97], [2.18, 5.315, 17.774], [1.602, 9.585, 17.744], [5.564, 5.859, 17.755], [-1.209, 4.803, 17.746], [-1.787, 9.045, 17.749], [0.223, 7.184, 19.237], [-0.426, 11.433, 19.229], [3.579, 7.729, 19.233], [-3.196, 6.669, 19.223], [0.793, 2.928, 19.27], [2.103, 6.026, 20.041], [1.479, 10.278, 19.979], [-0.706, 1.232, 19.998], [-1.281, 5.505, 20.005], [-1.909, 9.757, 20.008], [1.72, 8.878, 19.994], [5.661, 5.144, 19.986], [-1.109, 4.101, 20.025], [-1.698, 8.353, 20.0], [2.287, 4.606, 20.035], [2.042, 7.488, 21.643], [1.133, 11.674, 21.573], [-1.03, 2.65, 21.631], [-1.461, 6.943, 21.568], [2.577, 3.175, 21.669], [3.266, 9.921, 21.589], [-3.575, 8.777, 21.536], [0.508, 5.037, 21.618], [-0.033, 9.255, 21.543], [3.881, 5.59, 21.587]]}}, {"contact_face": "(001)", "contact_strains_percent": [1.8, -5.4], "area_angstrom2": 57.4, "formula": "C91Ru8Sc30Si57", "electron_barrier_eV": 1.47, "hole_barrier_eV": 1.67, "interface_energy_J_per_m2": 1.76, "rough_electron_barrier_at_the_opposite_face_eV": 1.58, "k_mesh": [6, 4, 1], "largest_force_eV_per_angstrom": 0.15, "relaxation_settled": true, "thickest_mixed_layer_angstrom": 0.0, "contact_atoms": 70, "contact_atoms_over_3.6_angstrom_from_the_semiconductors": 43, "structure_from_the_learned_potential": {"lattice_angstrom": [[4.614, 2.664, 0.0], [-7.689, 7.991, 0.0], [0.401, -1.152, 35.813]], "species": ["C", "C", "C", "C", "C", "C", "C", "C", "Sc", "Sc", "Sc", "Sc", "Sc", "Sc", "Sc", "Sc", "C", "C", "C", "Si", "Si", "Si", "Si", "C", "C", "C", "C", "C", "C", "Si", "C", "Si", "Si", "Si", "Si", "Si", "Si", "Si", "Si", "Si", "Si", "C", "C", "C", "C", "C", "C", "C", "Si", "Si", "Si", "Si", "Si", "Si", "Si", "C", "C", "C", "C", "C", "C", "C", "Si", "Si", "Si", "Si", "Si", "Si", "Si", "C", "C", "C", "C", "C", "C", "C", "Si", "Si", "Si", "Si", "Si", "Si", "Si", "C", "C", "C", "C", "C", "C", "C", "Si", "Si", "Si", "Si", "Si", "Si", "Si", "C", "C", "C", "C", "C", "C", "C", "Si", "Si", "Si", "Si", "Si", "Si", "Si", "C", "C", "C", "C", "C", "C", "C", "Si", "Si", "Si", "Si", "Si", "Si", "Si", "C", "C", "C", "C", "C", "C", "C", "Sc", "Sc", "Sc", "Sc", "Sc", "Sc", "C", "C", "C", "C", "C", "C", "C", "C", "Ru", "Ru", "Sc", "Ru", "Sc", "Ru", "Sc", "Sc", "C", "C", "C", "C", "C", "C", "C", "C", "Sc", "Sc", "Sc", "Sc", "Sc", "Sc", "Sc", "Sc", "C", "C", "C", "C", "C", "C", "C", "C", "Ru", "Ru", "Ru", "Ru", "Sc", "Sc", "Sc", "Sc"], "cartesian_positions_angstrom": [[-2.946, 6.271, -12.776], [-2.432, 7.554, -12.756], [0.179, 4.969, -12.738], [0.564, 6.304, -12.77], [-0.834, 2.207, -12.682], [-6.062, 7.582, -12.666], [3.193, 3.599, -12.631], [1.957, 0.938, -12.591], [-4.976, 5.612, -12.05], [-1.915, 4.249, -12.234], [-3.602, 9.488, -12.004], [1.116, 3.083, -11.853], [0.3, 5.861, -10.379], [-0.755, 1.553, -10.355], [-2.727, 6.997, -10.356], [-5.89, 7.691, -10.257], [-4.663, 5.864, -9.911], [-3.286, 9.164, -9.932], [-0.133, 3.662, -9.75], [-1.93, 4.292, -9.724], [-4.634, 6.134, -8.052], [-3.14, 8.964, -8.066], [0.019, 3.561, -7.884], [-3.089, 7.108, -7.425], [-6.156, 7.104, -7.382], [-1.489, 4.428, -7.109], [-0.027, 1.803, -7.219], [0.008, 7.087, -7.257], [1.523, 4.44, -7.192], [-1.524, 6.142, -7.836], [-4.633, 9.783, -7.245], [-6.194, 8.953, -7.9], [-3.019, 3.552, -7.715], [3.036, 3.568, -7.859], [-0.006, 1.774, -5.336], [-6.152, 7.108, -5.431], [-4.617, 9.765, -5.364], [-0.002, 7.111, -5.343], [-3.081, 7.116, -5.431], [1.536, 4.431, -5.311], [-1.522, 4.442, -5.27], [1.538, 0.878, -4.736], [-4.611, 6.23, -4.766], [-3.067, 8.877, -4.764], [-3.082, 3.554, -4.705], [-1.548, 6.236, -4.727], [3.076, 3.546, -4.71], [0.007, 3.544, -4.687], [1.538, 0.888, -2.832], [-4.614, 6.215, -2.832], [-3.076, 8.879, -2.832], [-3.076, 3.552, -2.832], [-1.538, 6.215, -2.832], [3.076, 3.552, -2.832], [0.0, 3.552, -2.832], [-4.614, 7.991, -2.209], [-3.076, 5.327, -2.209], [-1.538, 7.991, -2.209], [-1.538, 2.664, -2.209], [0.0, 5.327, -2.209], [0.0, 0.0, -2.209], [1.538, 2.664, -2.209], [-4.614, 7.991, -0.315], [-3.076, 5.327, -0.315], [-1.538, 7.991, -0.315], [-1.538, 2.664, -0.315], [0.0, 5.327, -0.315], [0.0, 0.0, -0.315], [1.538, 2.664, -0.315], [1.538, 0.888, 0.315], [-4.614, 6.215, 0.315], [-3.076, 8.879, 0.315], [-3.076, 3.552, 0.315], [-1.538, 6.215, 0.315], [3.076, 3.552, 0.315], [0.0, 3.552, 0.315], [1.538, 0.888, 2.203], [-4.614, 6.215, 2.203], [-3.076, 8.879, 2.203], [-3.076, 3.552, 2.203], [-1.538, 6.215, 2.203], [3.076, 3.552, 2.203], [0.0, 3.552, 2.203], [0.0, 1.776, 2.826], [-6.152, 7.103, 2.826], [-4.614, 9.767, 2.826], [0.0, 7.103, 2.826], [-3.076, 7.103, 2.826], [1.538, 4.44, 2.826], [-1.538, 4.44, 2.826], [-0.0, 1.774, 4.722], [-6.151, 7.106, 4.719], [-4.615, 9.77, 4.72], [0.001, 7.102, 4.72], [-3.076, 7.106, 4.719], [1.537, 4.436, 4.725], [-1.537, 4.434, 4.723], [1.539, 0.891, 5.352], [-4.613, 6.215, 5.348], [-3.078, 8.884, 5.349], [-3.076, 3.546, 5.361], [-1.538, 6.211, 5.349], [3.075, 3.553, 5.361], [-0.0, 3.545, 5.365], [-1.541, 6.208, 7.227], [-4.622, 6.216, 7.23], [-3.083, 8.889, 7.232], [1.546, 0.894, 7.237], [-3.077, 3.538, 7.247], [0.003, 3.534, 7.252], [3.082, 3.555, 7.251], [-1.549, 7.985, 7.835], [-3.083, 5.319, 7.847], [-4.615, 7.99, 7.854], [0.011, 0.018, 7.861], [-0.008, 5.311, 7.865], [1.554, 2.661, 7.885], [-1.54, 2.659, 7.901], [-1.629, 8.03, 9.713], [-3.059, 5.351, 9.721], [-0.031, 5.243, 9.748], [-7.637, 8.0, 9.758], [-4.6, 7.978, 9.758], [1.578, 2.676, 9.789], [-1.566, 2.67, 9.813], [-3.092, 8.918, 10.366], [-4.646, 6.218, 10.372], [-1.575, 6.214, 10.403], [-3.109, 3.537, 10.429], [0.024, 3.513, 10.444], [-6.109, 8.883, 10.462], [3.112, 3.545, 10.482], [-0.04, 7.118, 11.622], [-4.461, 9.641, 12.054], [-0.123, 1.876, 12.071], [-5.678, 7.102, 12.593], [0.971, 4.468, 12.622], [-2.305, 5.732, 12.816], [-3.539, 7.856, 13.549], [-1.124, 3.675, 13.575], [1.619, 2.466, 13.581], [1.398, 1.078, 13.631], [-4.388, 5.117, 13.663], [-0.281, 6.396, 13.662], [-1.789, 2.492, 13.673], [-2.854, 9.037, 13.688], [2.159, 3.836, 15.174], [-4.063, 6.508, 15.175], [-1.628, 7.66, 15.18], [-0.581, 5.015, 15.188], [-3.031, 3.866, 15.196], [-6.79, 7.688, 15.212], [-4.618, 9.206, 15.246], [-0.021, 2.324, 15.248], [-2.833, 9.081, 16.84], [-4.426, 5.103, 16.792], [1.755, 2.44, 16.825], [-1.276, 3.742, 16.818], [1.299, 1.098, 16.834], [-3.377, 7.787, 16.82], [-1.808, 2.44, 16.83], [-0.233, 6.428, 16.794], [3.828, 3.103, 17.595], [-5.411, 7.102, 17.601], [0.766, 4.427, 17.593], [-2.332, 5.772, 17.541], [-3.107, 8.436, 19.097], [-0.03, 7.102, 19.036], [1.532, 1.761, 19.075], [-1.542, 3.103, 19.085], [-5.185, 7.767, 19.883], [-2.078, 6.431, 19.817], [-0.507, 1.081, 19.862], [0.996, 5.092, 19.836], [3.576, 2.436, 19.872], [-5.638, 6.435, 19.861], [0.548, 3.753, 19.856], [-2.596, 5.123, 19.803], [-4.78, 9.151, 21.529], [-1.444, 7.718, 21.455], [0.182, 2.357, 21.47], [-3.236, 3.847, 21.405], [-6.971, 7.689, 21.521], [-3.856, 6.502, 21.445], [2.354, 3.825, 21.455], [-0.803, 5.038, 21.404]]}, "structure_relaxed_in_r2scan": {"lattice_angstrom": [[4.614, 2.664, 0.0], [-7.689, 7.991, 0.0], [0.291, -1.178, 35.842]], "species": ["C", "C", "C", "C", "C", "C", "C", "C", "Sc", "Sc", "Sc", "Sc", "Sc", "Sc", "Sc", "Sc", "C", "C", "C", "Si", "Si", "Si", "Si", "C", "C", "C", "C", "C", "C", "Si", "C", "Si", "Si", "Si", "Si", "Si", "Si", "Si", "Si", "Si", "Si", "C", "C", "C", "C", "C", "C", "C", "Si", "Si", "Si", "Si", "Si", "Si", "Si", "C", "C", "C", "C", "C", "C", "C", "Si", "Si", "Si", "Si", "Si", "Si", "Si", "C", "C", "C", "C", "C", "C", "C", "Si", "Si", "Si", "Si", "Si", "Si", "Si", "C", "C", "C", "C", "C", "C", "C", "Si", "Si", "Si", "Si", "Si", "Si", "Si", "C", "C", "C", "C", "C", "C", "C", "Si", "Si", "Si", "Si", "Si", "Si", "Si", "C", "C", "C", "C", "C", "C", "C", "Si", "Si", "Si", "Si", "Si", "Si", "Si", "C", "C", "C", "C", "C", "C", "C", "Sc", "Sc", "Sc", "Sc", "Sc", "Sc", "C", "C", "C", "C", "C", "C", "C", "C", "Ru", "Ru", "Sc", "Ru", "Sc", "Ru", "Sc", "Sc", "C", "C", "C", "C", "C", "C", "C", "C", "Sc", "Sc", "Sc", "Sc", "Sc", "Sc", "Sc", "Sc", "C", "C", "C", "C", "C", "C", "C", "C", "Ru", "Ru", "Ru", "Ru", "Sc", "Sc", "Sc", "Sc"], "cartesian_positions_angstrom": [[-2.91, 6.29, -12.788], [-2.397, 7.575, -12.76], [0.242, 4.991, -12.757], [0.676, 6.307, -12.787], [-0.74, 2.232, -12.652], [-6.029, 7.592, -12.662], [3.298, 3.628, -12.604], [2.053, 0.93, -12.574], [-4.933, 5.604, -12.077], [-1.824, 4.284, -12.197], [-3.537, 9.488, -11.961], [1.192, 3.126, -11.787], [0.407, 5.944, -10.387], [-0.626, 1.607, -10.257], [-2.667, 6.973, -10.37], [-5.847, 7.658, -10.243], [-4.651, 5.798, -9.902], [-3.232, 9.134, -9.892], [-0.058, 3.728, -9.726], [-1.837, 4.362, -9.686], [-4.639, 6.119, -8.03], [-3.139, 8.953, -8.037], [0.04, 3.57, -7.86], [-3.103, 7.104, -7.396], [-6.156, 7.101, -7.368], [-1.495, 4.423, -7.115], [-0.023, 1.799, -7.235], [0.0, 7.076, -7.242], [1.534, 4.444, -7.173], [-1.534, 6.153, -7.82], [-4.638, 9.79, -7.257], [-6.192, 8.954, -7.926], [-3.027, 3.544, -7.738], [3.019, 3.572, -7.898], [-0.008, 1.771, -5.347], [-6.152, 7.108, -5.426], [-4.622, 9.766, -5.374], [-0.001, 7.108, -5.338], [-3.085, 7.115, -5.416], [1.542, 4.432, -5.306], [-1.52, 4.436, -5.274], [1.534, 0.88, -4.734], [-4.614, 6.228, -4.755], [-3.071, 8.881, -4.758], [-3.079, 3.554, -4.698], [-1.546, 6.23, -4.723], [3.076, 3.542, -4.706], [0.009, 3.54, -4.686], [1.538, 0.888, -2.832], [-4.614, 6.215, -2.832], [-3.076, 8.879, -2.832], [-3.076, 3.552, -2.832], [-1.538, 6.215, -2.832], [3.076, 3.552, -2.832], [0.0, 3.552, -2.832], [-4.614, 7.991, -2.209], [-3.076, 5.327, -2.209], [-1.538, 7.991, -2.209], [-1.538, 2.664, -2.209], [0.0, 5.327, -2.209], [0.0, 0.0, -2.209], [1.538, 2.664, -2.209], [-4.614, 7.991, -0.315], [-3.076, 5.327, -0.315], [-1.538, 7.991, -0.315], [-1.538, 2.664, -0.315], [0.0, 5.327, -0.315], [0.0, 0.0, -0.315], [1.538, 2.664, -0.315], [1.538, 0.888, 0.315], [-4.614, 6.215, 0.315], [-3.076, 8.879, 0.315], [-3.076, 3.552, 0.315], [-1.538, 6.215, 0.315], [3.076, 3.552, 0.315], [0.0, 3.552, 0.315], [1.538, 0.888, 2.203], [-4.614, 6.215, 2.203], [-3.076, 8.879, 2.203], [-3.076, 3.552, 2.203], [-1.538, 6.215, 2.203], [3.076, 3.552, 2.203], [0.0, 3.552, 2.203], [0.0, 1.776, 2.826], [-6.152, 7.103, 2.826], [-4.614, 9.767, 2.826], [0.0, 7.103, 2.826], [-3.076, 7.103, 2.826], [1.538, 4.44, 2.826], [-1.538, 4.44, 2.826], [0.003, 1.774, 4.721], [-6.152, 7.105, 4.719], [-4.613, 9.77, 4.719], [0.001, 7.104, 4.72], [-3.078, 7.105, 4.719], [1.539, 4.436, 4.724], [-1.538, 4.438, 4.722], [1.542, 0.89, 5.349], [-4.615, 6.217, 5.351], [-3.077, 8.882, 5.35], [-3.076, 3.548, 5.356], [-1.538, 6.215, 5.348], [3.078, 3.554, 5.356], [-0.0, 3.548, 5.357], [-1.541, 6.212, 7.231], [-4.621, 6.22, 7.236], [-3.082, 8.89, 7.236], [1.546, 0.897, 7.238], [-3.074, 3.541, 7.247], [0.003, 3.537, 7.25], [3.083, 3.558, 7.25], [-1.547, 7.988, 7.837], [-3.082, 5.322, 7.848], [-4.616, 7.994, 7.856], [0.012, 0.02, 7.855], [-0.006, 5.315, 7.858], [1.554, 2.665, 7.88], [-1.538, 2.662, 7.898], [-1.626, 8.031, 9.719], [-3.066, 5.353, 9.725], [-0.026, 5.249, 9.742], [-7.648, 7.998, 9.756], [-4.601, 7.99, 9.761], [1.568, 2.674, 9.79], [-1.561, 2.675, 9.814], [-3.091, 8.92, 10.37], [-4.647, 6.224, 10.383], [-1.572, 6.211, 10.402], [-3.111, 3.543, 10.426], [0.027, 3.526, 10.443], [-6.121, 8.878, 10.463], [3.112, 3.543, 10.469], [-0.046, 7.115, 11.605], [-4.514, 9.667, 12.064], [-0.144, 1.896, 12.078], [-5.727, 7.111, 12.597], [0.977, 4.46, 12.661], [-2.326, 5.731, 12.816], [-3.542, 7.83, 13.591], [-1.175, 3.709, 13.625], [1.611, 2.46, 13.592], [1.336, 1.078, 13.638], [-4.385, 5.089, 13.68], [-0.324, 6.408, 13.677], [-1.77, 2.473, 13.685], [-2.919, 9.052, 13.689], [2.253, 3.789, 15.214], [-3.993, 6.457, 15.215], [-1.637, 7.724, 15.183], [-0.734, 5.064, 15.236], [-3.084, 3.797, 15.204], [-6.952, 7.74, 15.225], [-4.681, 9.128, 15.242], [-0.018, 2.399, 15.256], [-2.898, 9.077, 16.862], [-4.442, 5.094, 16.832], [1.754, 2.42, 16.858], [-1.314, 3.75, 16.852], [1.243, 1.111, 16.86], [-3.406, 7.773, 16.844], [-1.809, 2.439, 16.863], [-0.284, 6.436, 16.84], [3.806, 3.097, 17.619], [-5.459, 7.091, 17.608], [0.75, 4.427, 17.612], [-2.365, 5.766, 17.589], [-3.154, 8.425, 19.116], [-0.069, 7.093, 19.09], [1.512, 1.763, 19.116], [-1.558, 3.1, 19.11], [-5.214, 7.761, 19.892], [-2.13, 6.431, 19.849], [-0.526, 1.076, 19.894], [0.981, 5.083, 19.856], [3.548, 2.443, 19.898], [-5.701, 6.444, 19.872], [0.514, 3.75, 19.877], [-2.622, 5.111, 19.835], [-4.721, 9.109, 21.567], [-1.669, 7.778, 21.487], [0.141, 2.369, 21.5], [-3.176, 3.792, 21.436], [-6.977, 7.729, 21.544], [-3.941, 6.417, 21.47], [2.334, 3.808, 21.492], [-0.83, 5.079, 21.43]]}}], "notes_on_the_results": {"notes": ["the search could add or remove atoms at the chemical potentials given, as if from a reservoir, and the interface energy includes what that gained; had the two crystals been their only source, with pure elements left over, the same cells would give 2.54 J/m², or less if those elements reacted in turn"]}, "run_times": ["structure search with the learned potential PET-MAD, 2 runs (186 to 257 atoms): 1,075 to 1,525 s each on 16 vCPUs (AMD EPYC).", "r²SCAN relaxation in our DFT code, 2 runs (186 to 257 atoms): 412 to 868 s each on 16 vCPUs (AMD EPYC, Intel Xeon).", "r²SCAN single point in our DFT code (257 atoms): 2,280 s on 16 vCPUs (Intel Xeon).", "r²SCAN single point in our DFT code (186 atoms): 301 s on 16 vCPUs (AMD EPYC)."]}